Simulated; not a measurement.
{"property": "adsorption energy", "adsorbate": "AlCl3", "adsorbate_name": "aluminium trichloride", "adsorbate_formula": "AlCl3", "surface": "bare monoclinic WO₃(001)", "series": ["Adsorption of the methylaluminium chlorides on bare monoclinic WO₃(001), changing the number of Cl", "Adsorption of compounds of Al on bare monoclinic WO₃(001), changing the ligands", "Adsorption of AlCl3 on bare oxides, changing the oxide"], "definition": "The energy of the slab with one adsorbate, less those of the relaxed clean slab and the free adsorbate, so that a negative one means binding. It has no zero-point, thermal or spin–orbit term.", "method": "Plane-wave PAW DFT, with a dipole correction and Gaussian smearing of 0.01 eV, extrapolated to none. r²SCAN+rVV10 relaxed the slabs at a cutoff of 570 eV with a shifted 2×2 mesh. rev-vdW-DF2, RPBE-D3, HSE06-D3 and ωB97M-V are self-consistent single points on those structures, at 510 eV (570 for ωB97M-V). D3 is the dftd3 library's, with zero damping for RPBE and Becke–Johnson damping for HSE06. The free adsorbate is in a box, at Γ. The DFT code's cutoffs are the middle of a smooth edge, and its single points have its search for lower electronic states. The slab's runs have no spin, and that with the adsorbate was tested for a magnetic state.", "slab": "The slab was cut from the bulk crystal, with 4 layers of octahedra, of which the lowest 2 are held. Half of the outer W keep their upright O. Its back is bare and relaxed. Its cell has 96 O and 32 W, and one adsorbate on one side, which is 0.92 per nm².", "search": "The learned potential PET-MAD with D3 and another learned potential proposed poses from 208 starts and 48 further moves. DFT took a few steps in 10 trials, and went on to relax 4. The search was for the whole molecule, and didn't look for its reactions, whose products may lie much lower. Starts were put in contact, so a barrier may lie between the gas and a structure here.", "known_errors": "Against 25 measured energies of small molecules on bare MgO, TiO₂ and ZnO, r²SCAN+rVV10 passed our check. It missed them by 0.12 eV on average (20% of their mean), always binding too strongly, and changes between like cases by 0.08 eV (23%). The other methods' errors in the energies were 9% in rev-vdW-DF2, 17% in RPBE-D3, 24% in HSE06-D3 and 19% in ωB97M-V. None of those adsorbates had Al or Cl, so this case counts as unchecked. In 76 adsorptions of molecules on silicon and, less often, its oxide and nitride, mostly weak ones, the mean differences from our values corrected to CCSD(T) were 8% (0.05 eV) for r²SCAN+rVV10, 10% for rev-vdW-DF2, 12% for ωB97M-V, 15% for RPBE-D3 and 17% for HSE06-D3. In 70 random cases, two searches that were at least as thorough as this one differed by over 0.05 eV in five (by up to 1.2 eV, or about 50%), and in a sixth only one of them found a minimum with the molecule whole. So a lower structure is missed in a few per cent or more. In 25 cases, 1.3 to 2 times the area moved the energy by 0.02 eV on average (1%), and 0.19 at most. In 27 cases on nine crystalline faces, a slab half as thick again moved it by 0.01 eV on average (1%) and 0.08 at most, but on rutile TiO₂(110) the thickness moved it by up to 0.3 eV (12%).", "notes": ["The crystal's relaxed lattice is up to 2.5% from the measured one (Acta Cryst. B 25, 1420), and the slab's W planes lie 3 to 4% further apart than in that relaxed crystal.", "The energies count from a single molecule, but its vapour can be largely dimers or larger clusters, from which it would bind less strongly."], "adsorption_energy_eV": {"r²SCAN+rVV10": -2.12, "rev-vdW-DF2": -1.76, "RPBE-D3": -1.37, "HSE06-D3": -2.0, "ωB97M-V": -2.04}, "agreement": "The 5 functionals agree on the sign. They span 0.75 eV, or 35% of r²SCAN+rVV10's value.", "the_same_from_half_of_Al2Cl6_eV": {"r²SCAN+rVV10": -1.4, "rev-vdW-DF2": -1.13, "RPBE-D3": -0.8, "HSE06-D3": -1.28, "ωB97M-V": -1.35}, "log10_of_the_desorption_rate_per_s": {"about": "Only an estimate, which takes the binding energy for the barrier. Its prefactor of 1e16 per second is assumed, and could be off by two or three powers of ten. Each 0.1 eV of error in the energy is about another, and r²SCAN+rVV10 mostly binds too strongly, so the true rate is probably higher, and may lie outside the range. A reaction may come first.", "150 °C": {"r²SCAN+rVV10": -9, "range_over_the_functionals": [-9, 0]}, "300 °C": {"r²SCAN+rVV10": -3, "range_over_the_functionals": [-3, 4]}}, "in_r²SCAN+rVV10": {"geometry": {"about": "A bond here is a distance within 0.4 Å of the sum of two covalent radii, or 0.3 Å with H.", "binding": "Its Al is bonded to 1 O of the surface; 2 of its Cl are each bonded to 1 W of the surface.", "bonds_to_the_surface": {"adsorbate Al (which had bonds to 3 Cl) to surface O (which had bonds to 1 W)": {"ang": [1.78], "bond_index_ICOBI": [0.5]}, "adsorbate Cl (which had bonds to 1 Al) to surface W (which had bonds to 5 O)": {"ang": [2.87, 2.9], "bond_index_ICOBI": [0.19, 0.18]}}, "height_of_its_lowest_Cl_over_the_outermost_O_ang": 0.46, "its_most_changed_bonds_free_and_adsorbed_ang": {"Al–Cl": [[2.066, 2.191], [2.066, 2.189], [2.066, 2.075]]}, "angles_free_and_adsorbed_deg": {"at its bonded Al": [[120.0, 120.0, 120.0], [110.1, 110.4, 123.1]]}, "largest_move_in_the_slab_but_for_H_ang": {"O": 0.28}, "shortest_distance_to_its_periodic_images_ang": 6.57}, "parts_of_the_energy_eV": {"straining_the_slab": 0.73, "straining_the_adsorbate": 0.66, "joining_the_two_in_those_shapes": -3.51}, "rVV10's_term_within_the_whole_eV": -0.45, "bader_charges_e": {"net_on_the_adsorbate's_atoms": 0.16, "at_its_closest_bonds_before_and_after": {"adsorbate Al (which had bonds to 3 Cl)": [2.44, 2.5], "surface O (which had bonds to 1 W)": [-0.8, -1.18], "adsorbate Cl (which had bonds to 1 Al)": [-0.81, -0.77], "surface W (which had bonds to 5 O)": [3.13, 3.13]}}, "dipole_of_the_free_adsorbate_debye": 0.0, "shift_of_the_vacuum_level_on_adsorption_eV": 0.61, "vibrations": {"about": "Harmonic and unscaled. The slab is fixed but for atoms bonded to the adsorbate (unless 6.5 or more times as heavy as their partner), so some modes are partly the slab's. The zero-point change is with all of it fixed. The adsorbed list has only modes with over 12% of their kinetic energy on the adsorbate, so it may lack the Al–O stretching against the surface, in which mostly the slab's lighter atom moves. Modes against the surface are rough, and those under 100 cm⁻¹ aren't listed.", "free_per_cm": [626, 624, 385, 200, 146, 145], "adsorbed_per_cm": [587, 477, 460, 338, 270, 246, 183, 169, 134, 127, 112], "change_of_zero_point_energy_on_adsorption_eV": 0.04}, "structure": {"about": "In Å, from the slab's nearest atom, with z along the outward normal.", "cell_ang": [[10.416, 0.0, 0.0], [-0.042, 10.416, 0.0], [0.0, 0.0, 37.0]], "adsorbate": ["Al 0.05 -1.36 1.15", "Cl -0.02 -0.85 3.16", "Cl 2.02 -2.16 0.63", "Cl -1.83 -2.32 0.56"], "nearest_atoms_of_the_slab": ["O 0.00 0.00 0.00", "W -2.54 -2.28 -2.22", "W 2.53 -2.28 -2.22", "O 1.10 -3.42 -1.85", "O -1.47 -3.79 -2.11", "O -0.18 -4.87 0.11", "O -1.13 -1.10 -2.23", "O 1.44 -0.78 -2.18", "O -3.99 -3.38 -1.54", "O 3.71 -3.69 -1.62", "O -3.70 -0.83 -1.66", "W -0.01 0.45 -1.72", "O 4.03 -1.14 -1.93", "W 0.00 -4.96 -1.57", "O 5.02 0.26 0.21"]}}, "orbital_levels_from_the_vacuum_eV": {"about": "A thin slab's edges differ from a thick crystal's, and may be those of either face. An empty level within 1.2 eV of the vacuum is left out.", "r²SCAN+rVV10": {"clean_slab_over_the_whole_zone": {"highest_filled": -8.24, "lowest_empty": -6.9}, "free_adsorbate": {"highest_filled": -8.32, "lowest_empty": -1.8}, "clean_slab_on_the_mesh": {"highest_filled": -8.37, "lowest_empty": -6.31}, "with_the_adsorbate_on_the_mesh": {"highest_filled": -8.51, "lowest_empty": -6.92, "shares_of_those_on_the_adsorbate": [0.96, 0.0]}}, "HSE06": {"clean_slab_over_the_whole_zone": {"highest_filled": -8.99, "lowest_empty": -6.78}, "free_adsorbate": {"highest_filled": -9.01, "lowest_empty": -1.85}, "clean_slab_on_the_mesh": {"highest_filled": -9.12, "lowest_empty": -6.17}, "with_the_adsorbate_on_the_mesh": {"highest_filled": -9.17, "lowest_empty": -6.79, "shares_of_those_on_the_adsorbate": [0.96, 0.0]}}}, "runs_below": "They are those on the slab with its adsorbate, and any that ran out of memory. The references' had like inputs, and are left out with their warnings. The first steps were stopped after six on purpose, which the DFT code can call a failure.", "run_times": ["relaxations with a learned potential, and not DFT (132 atoms): 36 s on one shared H100.", "search for poses with the learned potential PET-MAD-S 1.6.0 and D3 (132 atoms): 1,302 s on 16 vCPUs (AMD EPYC).", "r²SCAN+rVV10 first steps from several poses in the DFT code, 3 runs (132 atoms): 425 to 1,080 s each on 8 vCPUs (AMD EPYC).", "r²SCAN+rVV10 relaxation, 3 runs (132 atoms): 219 to 240 s each on 8 vCPUs (AMD EPYC).", "r²SCAN+rVV10 forces at displaced structures, for vibrations, in the DFT code (132 atoms): 5,266 s on 8 vCPUs (AMD EPYC).", "r²SCAN+rVV10 single point, 2 runs (132 atoms): 342 to 1,359 s each on 16 vCPUs (AMD EPYC, Intel Xeon).", "rev-vdW-DF2 and RPBE single points (132 atoms): 122 s on 8 vCPUs (AMD EPYC).", "HSE06 single point (132 atoms): 1,066 s on 16 vCPUs (AMD EPYC).", "run in the DFT code that needed more memory: 3,630 s on 16 vCPUs (Intel Xeon).", "ωB97M-V single point (132 atoms): 2,568 s on 32 vCPUs (Intel Xeon)."]}